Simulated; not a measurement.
{"formula": "TiNb4Mn5", "space_group": "P4/mmm", "property": "Bader charges", "method": {"name": "r²SCAN, with Bader's analysis of the density", "program": "our DFT code", "known_error": "In our tests on over 100 crystals, our DFT code's and VASP's mean charges of an element differed by 0.01 e in the median, and by about 0.3 e at most, in perchlorates, where our DFT code's match a calculation with all the electrons."}, "notes": ["Sites are numbered by element in the order of the structure's list, and are given only where an element's atoms differ by 0.05 e or more.", "A Bader charge is not an oxidation state: in a salt it's usually smaller, and in an alloy it also counts how the atoms share the space.", "Our own script averages the atoms' charges, and gives any maximum of the density on a bond between two like atoms of a non-metal or metalloid to those atoms.", "Electrons between the atoms, as in an electride, count as an atom's unless the density has a maximum there."], "values": {"mean_charges_e": {"Ti": 1.22, "Nb": 0.7, "Mn": -0.81}, "charges_of_unlike_sites_e": {"Mn1": -0.72, "Mn2": -0.94, "Mn3": -0.71}, "mean_basin_volumes_Å3": {"Ti": 10.1, "Nb": 14.2, "Mn": 14.6}}, "structure": {"cell": {"a": 3.036, "c": 15.151}, "sites": [["Ti", "1a", 0, 0, 0], ["Nb", "2g", 0, 0, 0.1958], ["Nb", "2g", 0, 0, 0.3986], ["Mn", "1d", 0.5, 0.5, 0.5], ["Mn", "2h", 0.5, 0.5, 0.0993], ["Mn", "2h", 0.5, 0.5, 0.2994]], "relaxed_in": "r²SCAN", "starting_structure": "a calculated one from the Alexandria database"}, "ground_state": {"method": "r²SCAN", "program": "our DFT code", "energy_above_hull_meV_per_atom": 56, "magnetic_order": "none"}, "run_times": {"this_property": ["Our DFT code, r²SCAN single point with Bader charges (10 atoms, 676 k-points): 44 s on 4 vCPUs (AMD EPYC)."]}}